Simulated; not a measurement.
{"formula": "YAg3Se3", "space_group": "R-3", "property": "dielectric response", "method": {"name": "r²SCAN perturbation theory, at 0 K", "program": "dft", "known_error": "In our tests against measurements, in r²SCAN, electronic permittivities over 5, in transition metals' compounds, were typically 16% too high (12 crystals), and static ones under 20 in those compounds were 13% off (10, mostly measured at room temperature)."}, "notes": ["In our tests on crystals that have gaps under 1.5 eV and no Pb or Bi, the electronic permittivity was up to 40% off.", "The indices and the reflectance, at normal incidence, hold well below the gap and above the vibrations, and the polarisability is by Clausius and Mossotti's relation. A single permittivity is a mean over directions, and the single index and the reflectance follow from the mean electronic permittivity. The principal indices are listed lowest first, and the birefringence is their spread.", "Tensors have x along a and y in the plane of a and b, and a Born tensor is that of the atom at its site's listed position, with a row for each direction of the field.", "The listed frequencies are harmonic, at Γ and transverse, with each degenerate set given once. Stability away from Γ wasn't calculated.", "The remaining notes are on the crystal's structure and ground state.", "r²SCAN puts Cu's and Ag's filled d levels too high, so such a compound's gap is typically 0.6 to 1.1 eV too narrow, and can close."], "caution": "Some of these results are doubtful; see the notes after them.", "structure": {"cell": {"a": 7.428, "c": 20.913}, "sites": [["Ag", "18f", 0.0033, 0.3425, 0.3713], ["Y", "6c", 0, 0, 0.1664], ["Se", "18f", 0.001, 0.6628, 0.4274]], "relaxed_in": "r²SCAN", "starting_structure": "a calculated one from the Alexandria database"}, "values": {"static_permittivity": 17.1, "electronic_permittivity": 8.23, "ionic_permittivity": 8.89, "refractive_index": 2.87, "principal_refractive_indices": [2.794, 2.794, 3.014], "birefringence": 0.22, "reflectance_below_the_gap": 0.233, "electronic_polarisability_Å3_per_formula_unit": 28.1, "static_permittivity_tensor": [[16.6, 0, 0], [0, 16.6, 0], [0, 0, 18.2]], "electronic_permittivity_tensor": [[7.81, 0, 0], [0, 7.81, 0], [0, 0, 9.09]], "born_charges_e": [{"site": "Ag", "mean": 1.13, "tensor": [[1.16, 0.11, 0.09], [0.11, 1.04, 0.05], [0.1, -0.06, 1.19]]}, {"site": "Y", "mean": 4.38, "tensor": [[4.31, 0.02, 0], [-0.02, 4.31, 0], [0, 0, 4.53]]}, {"site": "Se", "mean": -2.59, "tensor": [[-2.8, -0.56, -0.25], [-0.56, -2.27, 0.49], [-0.44, 0.77, -2.7]]}], "infrared_active_frequencies_cm-1": [40, 47, 65, 69, 81, 101, 142, 143, 151, 163, 164, 177], "permittivity_that_each_adds": [0.03, 0.77, 0.01, 0.09, 0.73, 0.96, 1.13, 3.11, 0.15, 1.0, 0.89, 0.01], "other_optical_frequencies_cm-1": [35, 47, 59, 68, 70, 83, 90, 117, 141, 143, 154, 166, 177, 179], "highest_polar_longitudinal_frequency_cm-1": 204}, "ground_state": {"method": "r²SCAN", "program": "dft", "energy_above_hull_meV_per_atom": 24, "magnetic_order": "none"}, "notes_on_the_results": {"notes": ["The k-mesh may be coarse for the vibrations. It wasn't refined further, since a small error in their forces would change the static permittivity by under 4%.", "The least direct gap is only 1.14 eV in r²SCAN, whose gaps are usually too narrow, so the electronic permittivity and the figures that grow with it may be too large. In our tests r²SCAN's ε∞ was 7% above measurement in GaAs, but 29% in Cu₂O, whose band edge has d states.", "Of the 8.89 that the ions add to the mean permittivity, 3.11 comes from the vibration at 143 cm⁻¹ (kinetic energy 48% Se, 36% Y and 16% Ag), 1.13 from that at 142 cm⁻¹ (52% Se, 25% Ag and 23% Y) and 1.00 from that at 163 cm⁻¹ (81% Se and 15% Y). The lowest vibration that adds 0.1 or more is at 47 cm⁻¹ (90% Ag), and adds 0.77. The polar vibrations' mean frequency, weighted by what each adds and taken over inverse squares, is 101 cm⁻¹.", "The lowest optical vibration's kinetic energy is 87% Ag and 12% Se, and the highest one's 67% Se and 31% Y.", "The structure's symmetry forbids piezoelectricity."]}, "run_times": {"this_property": ["r²SCAN DFPT Γ-point phonons, permittivity and Born charges with their ground state (14 atoms, 81 k-points, further k-points of its own for the field's response): 4.0 min on 16 vCPUs (Intel Xeon)."]}}